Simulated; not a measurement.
{"formula": "Ti4VFe", "space_group": "C2/m", "property": "electric field gradients and quadrupole couplings", "method": {"name": "r²SCAN", "program": "dft", "known_error": "In our tests on 74 crystals, none a known magnet or with a U, 83 quadrupole couplings lay typically 10% from the measured ones, but small ones can be far off, and in four salts with nearly degenerate d orbitals Fe's Mössbauer splittings were mostly 1.6 to 3 times too large."}, "notes": ["The gradients are for atoms at rest. Vzz is the tensor's principal value of largest size. A coupling is the size of eQVzz/h, for the isotope's tabulated quadrupole moment Q (Stone, IAEA, INDC(NDS)-0833, 2021). A site's number counts its element's sites in the structure's order.", "The gradients are those of the magnetic state, whose order, uneven filling of the orbitals or slight distortion can give a site a gradient or an asymmetry that the structure's symmetry forbids. Where it makes a site's atoms differ, the largest is given. An NQR line leaves out the hyperfine field of that order, which would split it.", "The remaining notes are on the crystal's structure and ground state.", "r²SCAN puts the magnetic metals Cr, Fe and Co too low in energy beside many of their compounds, so one that has been made can seem unstable, most of all where that element is among its competing phases.", "r²SCAN can give a metal moments that are too large, or that the real one lacks, and can choose the wrong order."], "caution": "Some of these results are doubtful; see the notes after them.", "values": {"sites": {"Ti1": {"Vzz_1e21_V_per_m2": 2.0, "asymmetry": 0.89, "isotope": "49Ti", "quadrupole_coupling_size_MHz": 12.0, "highest_NQR_line_MHz": 2.34}, "Ti2": {"Vzz_1e21_V_per_m2": 2.26, "asymmetry": 0.2, "isotope": "49Ti", "quadrupole_coupling_size_MHz": 13.5, "highest_NQR_line_MHz": 2.88}, "V": {"Vzz_1e21_V_per_m2": -1.39, "asymmetry": 0.79, "Vzz_axis": "at 61° to its shortest bond (to Ti)", "isotope": "51V", "quadrupole_coupling_size_MHz": 1.75, "highest_NQR_line_MHz": 0.35}, "Fe": {"Vzz_1e21_V_per_m2": 1.62, "asymmetry": 0.15}}}, "structure": {"cell": {"a": 9.367, "b": 4.312, "c": 5.673, "beta": 126.95}, "sites": [["Ti", "4i", 0.316, 0, 0.6794], ["Ti", "4i", 0.3435, 0, 0.1954], ["V", "2a", 0, 0, 0], ["Fe", "2c", 0, 0, 0.5]], "relaxed_in": "r²SCAN", "starting_structure": "a guess, made by putting other elements into a known structure and scaling its cell"}, "ground_state": {"method": "r²SCAN", "program": "dft", "energy_above_hull_meV_per_atom": 77, "magnetic_order": "antiferromagnetic"}, "notes_on_the_results": {"notes": ["By Löwdin's projections, V's d orbitals hold 3.97 electrons, and dxy + dx²−y² − (dxz + dyz)/2 − dz² is −0.12, with z along the axis of Vzz. These counts move charge from anions to cations, so they compare only between sites with like neighbours, and to about 0.03 electron. A positive imbalance makes Vzz more positive, but uneven p orbitals, which aren't counted, often outweigh it.", "At Ti1, Ti2 and Fe, a coarser mesh of k-points may change the gradient by up to a quarter, or by 0.04 × 10²¹ V/m² where it is small.", "Where the asymmetry is near 1, Vzz's sign and axis say little."]}, "run_times": {"this_property": ["r²SCAN single point with electric field gradients, 2 runs (12 atoms, spin-polarised): 84 s (480 k-points) and 2.3 min (960 k-points) on 16 vCPUs (AMD EPYC).", "r²SCAN single point (12 atoms, 540 k-points, spin-polarised): 1.8 min on 16 vCPUs (AMD EPYC).", "Together these used 87 vCPU-minutes."]}}